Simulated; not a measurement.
{"formula": "V6NiAs", "space_group": "Pm-3", "property": "electric field gradients and quadrupole couplings", "method": {"name": "r²SCAN", "program": "dft", "known_error": "In our tests on 74 crystals, none a known magnet or with a U, 83 quadrupole couplings lay typically 10% from the measured ones, but small ones can be far off, and in four salts with nearly degenerate d orbitals Fe's Mössbauer splittings were mostly 1.6 to 3 times too large."}, "notes": ["The gradients are for atoms at rest. Vzz is the tensor's principal value of largest size. A coupling is the size of eQVzz/h, for the isotope's tabulated quadrupole moment Q (Stone, IAEA, INDC(NDS)-0833, 2021).", "The gradients are those of the magnetic state, whose order, uneven filling of the orbitals or slight distortion can give a site a gradient or an asymmetry that the structure's symmetry forbids. Where it makes a site's atoms differ, the largest is given. An NQR line leaves out the hyperfine field of that order, which would split it."], "caution": "The crystal's structure or ground state is in some doubt; see the notes after the results.", "values": {"sites": {"V": {"Vzz_1e21_V_per_m2": -3.11, "asymmetry": 0.16, "Vzz_axis": "along ⟨100⟩", "isotope": "51V", "quadrupole_coupling_size_MHz": 3.91, "highest_NQR_line_MHz": 0.835}, "Ni": {"Vzz_1e21_V_per_m2": 0.0}, "As": {"Vzz_1e21_V_per_m2": 0.0}}}, "structure": {"cell": {"a": 4.686}, "sites": [["V", "6f", 0.2463, 0, 0.5], ["Ni", "1a", 0, 0, 0], ["As", "1b", 0.5, 0.5, 0.5]], "relaxed_in": "r²SCAN", "starting_structure": "a calculated one from the Open Quantum Materials Database"}, "ground_state": {"method": "r²SCAN", "program": "dft", "energy_above_hull_meV_per_atom": 50, "magnetic_order": "ferromagnetic"}, "notes_on_the_results": {"notes": ["By Löwdin's projections, V's d orbitals hold 4.07 electrons, and dxy + dx²−y² − (dxz + dyz)/2 − dz² is +0.09, with z along the axis of Vzz. These counts move charge from anions to cations, so they compare only between sites with like neighbours, and to about 0.03 electron. A positive imbalance makes Vzz more positive, but uneven p orbitals, which aren't counted, often outweigh it.", "The remaining notes are on the crystal's structure and ground state.", "DFT often gives a metal weak moments that the real one lacks, so this one's may not be real."]}, "run_times": {"this_property": ["r²SCAN single point with electric field gradients, 2 runs (8 atoms, spin-polarised): 27 s (2,000 k-points) and 39 s (4,000 k-points) on 16 vCPUs (AMD EPYC).", "r²SCAN single point (8 atoms, 864 k-points, spin-polarised): 53 s on 4 vCPUs (AMD EPYC).", "Together these used 21 vCPU-minutes."]}}